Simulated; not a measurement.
{"formula": "YNbO4", "space_group": "I4_1/amd", "property": "relaxed structure and formation energy", "method": {"name": "r²SCAN", "program": "dft", "known_error": "On oxides and halides in our tests, it missed measured formation enthalpies by 0.07 eV per atom and volumes by 1% on average. Its competing phases and elements may have used any of our builds. Put on one zero, their energies agreed within 0.13 meV per atom in nine of ten, but about one magnetic run in fifty ended in another state."}, "notes": ["A learned potential took the relaxation's first steps, and DFT finished it. No distortion of lower symmetry was looked for, except any that an order of spins or orbitals brings, so the crystal may be unstable against one.", "The hull is built from a list of measured and predicted phases of these elements, in the same method. Most of those were relaxed by a learned potential and then loosely by DFT, which in a few left the potential's cell as it was.", "In our tests the cohesive energies of 22 transition metals missed by 0.4 eV per atom on average, and a compound carries its elements' errors in proportion.", "The formation energy is relative to hcp Y (ferromagnetic in r²SCAN, unlike the real metal; the moments lower that metal by about 40 meV per Y atom), bcc Nb and O₂ molecules.", "In a wide-gap oxide of Ti, V, Nb, Ta, Mo or W, the gap in r²SCAN is typically 0 to 15% below the measured edge of absorption, by our tests."], "structure": {"origin_choice": 2, "cell": {"a": 7.246, "c": 6.661}, "sites": [["Y", "4a", 0, 0.75, 0.125], ["Nb", "4b", 0, 0.25, 0.375], ["O", "16h", 0, 0.0583, 0.1933]], "relaxed_in": "r²SCAN", "before_relaxation": {"source": "a calculated one from the Alexandria database", "space_group": "I4_1/amd", "origin_choice": 2, "cell": {"a": 7.34, "c": 6.727}, "sites": [["Y", "4a", 0, 0.75, 0.125], ["Nb", "4b", 0, 0.25, 0.375], ["O", "16h", 0, 0.0572, 0.193]]}}, "values": {"formation_energy_eV_per_atom": -3.342, "energy_above_hull_meV_per_atom": 121, "cohesive_energy_eV_per_atom": 6.99, "band_gap_eV": 4.61, "gap_is_direct": true, "least_direct_gap_eV": 4.61, "density_g_per_cm3": 4.67, "volume_Å3_per_atom": 14.57, "magnetic_order": "none", "dimensions_of_bonding": 3, "is_polar": false, "nearest_neighbours_Å": {"Nb–O": 1.84, "Y–O": 2.28}, "neighbours": {"Y": "8 O (4 at 2.28 and 4 at 2.53 Å)", "Nb": "4 O at 1.84 Å [NbO₄ tetrahedron, angles 98 to 116°]", "O": "1 Nb at 1.84 Å and 2 Y at 2.28 and 2.53 Å"}, "shortest_distances_of_other_pairs_Å": {"Y–Nb": 3.33, "Y–Y": 3.99, "Nb–Nb": 3.99}, "lowest_mixture_of_other_formulas": [{"formula": "Y3NbO7", "space_group": "C222_1", "share_of_atoms": 0.611, "formation_energy_eV_per_atom": -3.644, "structure_is_by_analogy": true}, {"formula": "Nb2O5", "space_group": "C2/c", "share_of_atoms": 0.389, "formation_energy_eV_per_atom": -2.889, "structure_is_from": "the Materials Project"}], "energy_above_that_mixture_meV_per_atom": 8}, "measured": ["Measured on YNbO4 (C2/c): band gap 4.1 eV (powder, absorption edge and luminescence excitation).", "Measured on YNbO4 (C2/c): band gap 4.4 eV (transmittance).", "Measured on YNbO4 (β-fergusonite, C2/c): density 5.57 g/cm³ (calculated from cell).", "Measured on YNbO4 (C2/c): density 5.52 g/cm³.", "Measured on YNbO4 (C2/c): optical gap 4.4 eV (luminescence excitation spectrum).", "Measured on YNbO4 (C2/c): optical gap 4.3 eV (luminescence excitation spectrum).", "Measured on YNbO4 (C2/c): optical gap 4.1 eV (absorbance spectrum).", "Measured on YNbO4 (C2/c): volume 12.36 Å³/atom (diffraction).", "Measured on YNbO4 (C2/c): volume 12.22 Å³/atom (diffraction)."], "notes_on_the_results": {"notes": ["Through its 8 O, Y shares edges with 4 Y and 2 Nb, and corners with 4 Nb. Through its 4 O, Nb shares edges with 2 Y, and corners with 4 Y.", "The crystal lies 121 meV per atom above another structure of this formula, a measured one (COD 1530910) in space group C2/c. That structure has a formation energy of −3.463 eV per atom and 12.3 Å³ per atom, and is listed with 12 atoms in its primitive cell. On its own mesh of k-points, that structure's gap is 4.2 eV in r²SCAN.", "No moments survive from a start with parallel spins.", "The band gap is direct, at Γ."]}, "run_times": {"relaxation_and_ground_state": ["The learned potential PET-MAD, first guess at the structure, which DFT may not use (12 atoms): 23 s on 4 vCPUs (Intel Xeon).", "r²SCAN single point, 2 runs (12 atoms): 6 s (6×6×6 k-mesh) and 10 s (4×4×4 k-mesh, spin-polarised) on 4 vCPUs.", "r²SCAN relaxation (12 atoms, 4×4×4 k-mesh, 5 steps): 17 s on 4 vCPUs (Intel Xeon).", "r²SCAN single point with band energies, 2 runs (12 atoms, 4×4×4 k-mesh): 8 s (bands at 3 k-points) and 12 s (bands at 60 k-points) on 4 vCPUs (Intel Xeon).", "Together these used 5.1 vCPU-minutes."]}}